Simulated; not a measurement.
{"title": "Diffusion of Rh through TaC, by C vacancies", "series": ["Guests in TaC, on the C site", "Rh in conducting carbides, on a non-metal's site"], "method": "Plane-wave PAW DFT in our DFT code, in a neutral periodic cell of the ideal crystal, of fixed size, at 0 K, with no zero-point energy or spin–orbit coupling. The learned potential PET-OMat-S 1.0 proposed starting structures, and gives none of the values. r²SCAN relaxed them with quicker settings: a 2×2×2 k-mesh, a smearing of 0.2 eV, coarser grids, larger cores for a host's late metals, and plane waves that fade out around 390 eV. r²SCAN's energies are single points at those structures, on a 5×5×5 mesh (interpolated from a coarser one) with that cutoff at 450 eV and a search for lower electronic and magnetic states, and are extrapolated from a smearing of 0.1 eV to none. PBEsol, RPBE and optB86b-vdW gave single points on the coarse mesh, with spin only where r²SCAN has moments and with those structures stretched to each one's own lattice, and take r²SCAN's correction for the mesh. Tantalum has 13 valence electrons.", "search": "The potential found 4 forms and tried 43 paths between them. r²SCAN then made 5 relaxations, screened the saddles that could matter by single points, and made 2 climbing-image elastic bands, from bent starts. No saddle's vibrations were calculated. The search allows one vacancy, within 5.7 Å of the guest, and at most one host atom on a wrong site, so it leaves out clusters of vacancies. This is diffusion through the perfect lattice, while in a real film grain boundaries are often much faster.", "definitions": "The migration barrier is the highest saddle of the lowest path found on which the guest can travel without end, over the defect's lowest form. The pair has to travel as a whole, so the vacancy must also get round the guest, or leave it and come back. A binding energy is positive where the two attract. The activation energies are the highest saddle over the lone guest on its site, with and without the cost of making the vacancy, and hold at low temperature while few guests are paired. But where a vacancy costs less than the binding energy, most guests on these sites are paired in equilibrium, so the one with equilibrium vacancies counts from the pair, and equals the migration barrier. Clusters aren't allowed for. A guest that prefers another sort of site has to pay that difference too. A removed host atom goes to a reservoir at either of two limits. Each is where the host meets that pure element (body-centred cubic Ta; diamond) or, if that comes first, where the other element's vacancies cost nothing. Each method has its own limits, which are named as in r²SCAN. These are outer bounds, which ignore antisites, the host's other compounds and any that the guest would form. A relaxation volume is by how much the defect would swell a free crystal, and directions are on the conventional cell's three axes.", "known_errors": "Against measurements, the main method's activation energies with equilibrium vacancies, taken at a pure element's chemical potential or midway between the two and not at these records' narrower limits, were 51% off on average (2.25 eV, and at worst 101% too high, for Mo in MoSi₂) for 10 cases in TiC, ZrC, NbC, NiAl, MoSi₂, TiSi₂, CoSi₂ and TiN, and 9 were too high. That misses our mark for the values. The other functionals erred alike. The cell's size and the search's limits explain a part. The rest, which wasn't tested, is probably that real samples are off stoichiometry, and diffuse by clusters of defects or along boundaries. So diffusion in a real film may be many decades faster. The barrier wasn't checked apart from the other terms. In tests, a final mesh 1.6 times as dense moved 9 barriers by 0.01 eV on average (0.4% of their size, and 0.03 eV at most), and 21 vacancies' formation energies by 0.03 eV on average (1.4% of their size, and 0.13 eV at most). Cells of twice the size moved 14 barriers by 0.09 eV on average (3.0% of their size, and 0.39 eV at most), and 12 vacancies' formation energies by 0.07 eV on average (2.3% of their size, and 0.29 eV at most). VASP in our DFT code's place moved 7 barriers by 0.01 eV on average (0.3% of their size, and 0.02 eV at most), and 4 vacancies' formation energies by 0.01 eV on average (0.3% of their size, and 0.02 eV at most). The search can miss a lower path or form. Of 53 routes that a test searched again, twice as hard and with other potentials, 4 ended with a saddle or a resting form over 0.1 eV lower, and 2 with one that much higher, by up to 23% of the barrier. Binding energies are less sure in proportion. The denser mesh moved 7 of them by 0.03 eV on average (9% of their size, and 0.06 eV at most), and the larger cells moved 10 by 0.04 eV (10%, and 0.14 eV at most).", "host": {"name": "TaC", "structure": "rock salt", "space_group": "Fm-3m (225)", "r²SCAN lattice constants, Å": [4.462, 4.462, 4.462], "r²SCAN bulk modulus, GPa": 336, "supercell": "128 sites, at least 12.62 Å from their images", "formation energy, eV per atom": {"r²SCAN": -0.74, "PBEsol": -0.68, "RPBE": -0.65, "optB86b-vdW": -0.7}, "r²SCAN mean Bader charges, e": {"Ta": 2.01, "C": -2.01}, "r²SCAN chemical potentials, in eV from the pure elements'": {"Ta-rich (where C vacancies cost nothing)": {"Ta": -0.85, "C": -0.63}, "C-rich": {"Ta": -1.48, "C": 0.0}}}, "values": {"migration barrier, eV": {"r²SCAN": 3.09, "PBEsol": 3.03, "RPBE": 2.83, "optB86b-vdW": 3.03}, "vacancy's formation energy, eV": {"against pure C": {"r²SCAN": 0.63, "PBEsol": 0.43, "RPBE": 0.42, "optB86b-vdW": 0.6}, "Ta-rich (where C vacancies cost nothing)": {"r²SCAN": 0.0, "PBEsol": 0.0, "RPBE": 0.0, "optB86b-vdW": 0.0}, "C-rich": {"r²SCAN": 0.63, "PBEsol": 0.43, "RPBE": 0.42, "optB86b-vdW": 0.6}}, "activation energy with equilibrium vacancies, eV": {"Ta-rich (where C vacancies cost nothing)": {"r²SCAN": 3.09, "PBEsol": 3.03, "RPBE": 2.83, "optB86b-vdW": 3.03}, "C-rich": {"r²SCAN": 3.62, "PBEsol": 3.34, "RPBE": 3.11, "optB86b-vdW": 3.5}}, "binding energy of the lowest pair, eV": {"r²SCAN": 0.11, "PBEsol": 0.12, "RPBE": 0.14, "optB86b-vdW": 0.13}, "activation energy at a fixed concentration of vacancies, eV": {"r²SCAN": 2.99, "PBEsol": 2.91, "RPBE": 2.69, "optB86b-vdW": 2.91}, "r²SCAN binding energy of a pair 5.46 Å apart, eV": 0.11, "the path's highest hop that moves the guest": {"in which": "the guest moves 2.93 Å", "its top over the lowest pair, eV": {"r²SCAN": 2.09, "PBEsol": 2.19, "RPBE": 1.96, "optB86b-vdW": 2.21}}, "directions": "That barrier is for travel in all three dimensions.", "agreement": "r²SCAN, PBEsol, RPBE and optB86b-vdW put the migration barrier from 2.83 to 3.09 eV, a spread of 8% of r²SCAN's value."}, "rates": {"about": "Each is log₁₀ of a rate in s⁻¹, as ν exp(−E/kT) with that functional's energy. ν is 11 THz, the frequency in a sine-shaped well of the limiting hop's r²SCAN height, length and mass. That leaves out the entropy and the number of equivalent hops, which can add two or more decades, and an error of 0.1 eV is 0.75 decades at 400 °C.", "one pair's passages over the highest saddle": {"100 °C": {"r²SCAN": -28.8, "PBEsol": -27.9, "RPBE": -25.2, "optB86b-vdW": -27.9}, "400 °C": {"r²SCAN": -10.1, "PBEsol": -9.7, "RPBE": -8.2, "optB86b-vdW": -9.7}, "800 °C": {"r²SCAN": -1.5, "PBEsol": -1.2, "RPBE": -0.3, "optB86b-vdW": -1.2}}}, "the lowest form, in r²SCAN": {"form": "The guest is on a site of C, 0.01 Å from its centre. Empty site: C (5.5 Å from the guest).", "guest's nearest atoms' distances, Å": {"Ta": [2.44, 2.44, 2.45, 2.45, 2.45, 2.45], "C": [3.16, 3.17, 3.17]}, "guest's Bader charge, e": -1.36, "guest's Bader volume, Å³": 16.8, "guest's moment, μB": 0.0, "relaxation volume, Å³": 11.6, "atoms around the guest (x y z from it, Å)": "Ta 0.01 -2.44 -0.01; Ta -2.44 0.01 -0.01; Ta 2.45 0.00 0.00; Ta 0.00 2.45 0.00; Ta 0.02 0.02 -2.45; Ta 0.04 0.04 2.45; C -2.24 -2.24 -0.01; C -2.24 0.01 2.24; C 0.01 -2.24 2.24; C 2.26 -2.24 0.00; C -2.24 2.26 0.00; C 0.00 -2.24 -2.25; C -2.24 0.00 -2.25; C 2.25 2.25 0.00; C 2.25 0.02 2.25; C 0.02 2.25 2.25; C 2.26 0.00 -2.25; C 0.00 2.26 -2.25"}, "the highest saddle, in r²SCAN": {"on a hop in which": "an atom of C moves 3.16 Å", "that atom's nearest atoms' distances, Å": {"Ta": [2.01, 2.03, 2.11, 2.56], "Rh": [2.04], "C": [2.45]}, "guest's nearest atoms' distances, Å": {"C": [2.04], "Ta": [2.42, 2.43, 2.44, 2.47, 2.5, 2.51]}, "guest's Bader charge, e": -1.12, "guest's Bader volume, Å³": 15.9, "guest's moment, μB": 0.0, "relaxation volume, Å³": 16.5, "atoms around the guest (x y z from it, Å)": "C -1.27 0.74 1.42; Ta 0.01 -2.42 -0.06; Ta 2.43 0.02 -0.05; Ta -0.06 2.44 -0.06; Ta 0.02 0.00 -2.47; Ta -2.50 -0.01 -0.12; Ta 0.18 -0.12 2.50; C -2.25 -2.21 -0.03; C 2.22 2.25 -0.02; C 0.02 -2.24 2.24; C 2.25 -2.24 -0.04; C -0.01 2.26 -2.25; C 2.30 0.00 2.22; C 0.00 -2.24 -2.28; C 2.25 0.01 -2.28; C -2.25 0.01 -2.29; C -2.31 2.34 -0.12"}, "path": {"about": "Energies here are r²SCAN's with the quicker settings, over form A, which is the lowest with the final ones. These hops can be repeated without end, and each round advances the guest by 1.58 Å along [1 0 1] on average.", "forms": {"A": {"energy, eV": 0.0, "form": "The guest is on a site of C, 0.01 Å from its centre. Empty site: C (5.5 Å from the guest)."}, "B": {"energy, eV": 0.35, "form": "The guest is on a site of C, 0.11 Å from its centre. Empty site: C (3.0 Å from the guest)."}}, "hops": [{"from": "B", "to": "B", "in which": "an atom of C moves 3.16 Å", "top, eV": 3.19}, {"from": "B", "to": "B", "in which": "the guest moves 2.93 Å", "top, eV": 2.14}]}, "run_times": ["r²SCAN relaxation of the perfect supercell, in our DFT code (128 atoms): 65 s on 16 vCPUs (AMD EPYC).", "r²SCAN single points at the full cutoff, on the fine mesh with a search for lower electronic states, and on the coarse mesh, in our DFT code, 2 runs (127 to 128 atoms): 529 to 552 s each on 16 vCPUs (AMD EPYC).", "single points in PBEsol, RPBE, optB86b-vdW, in our DFT code, 2 runs (127 to 128 atoms): 106 to 109 s each on 8 vCPUs (AMD EPYC).", "relaxations of a reference crystal or molecule in each functional, in our DFT code, 8 runs (1 to 8 atoms): 5 to 21 s each on 8 vCPUs (AMD EPYC).", "a search for forms and paths with the learned potential PET-OMat-S 1.0, which only proposes structures (127 atoms): 741 s on 8 vCPUs (AMD EPYC).", "a stretch of the search for the lowest path, which is many r²SCAN relaxations and elastic bands, in our DFT code (127 atoms): 57 s on one H100.", "r²SCAN single points at the full cutoff, on the fine mesh with a search for lower electronic states, and on the coarse mesh, in our DFT code, 4 runs (127 to 128 atoms): 31 to 36 s each on one H100.", "single points in PBEsol, RPBE, optB86b-vdW, in our DFT code, 2 runs (127 to 128 atoms): 10 to 24 s each on one H100.", "a search for single sites' forms with the learned potential PET-OMat-S 1.0, which only proposes structures, 2 runs (127 to 128 atoms): 124 to 240 s each on 4 vCPUs (AMD EPYC, Intel Xeon).", "r²SCAN relaxations of one site, in our DFT code, 2 runs (127 to 128 atoms): 63 to 227 s each on 8 vCPUs (AMD EPYC, AMD EPYC 9755)."]}